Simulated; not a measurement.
{"formula": "Ca2TiPt4Ge3", "space_group": "P-4m2", "property": "orbital make-up of the electronic states", "method": {"name": "r²SCAN, with Löwdin's projections of the states", "program": "our DFT code", "known_error": "In our tests on 61 crystals, our DFT code and VASP agreed within 0.05 eV on a centre and 1 point on a share nine times in ten, but another choice of orbitals often changes a share by 10 to 60% of itself, and typically moves a centre by 0.1 eV, or by 0.3 for an early metal's d and 0.7 for a metal's p."}, "notes": ["Our DFT code projects the states on free atoms' orbitals, made orthogonal by Löwdin's method, and our own script averages over energy, so counts and shares are approximate.", "A shell's centre is the mean energy of the middle 80% of its filled states, over all its element's atoms, and its marks are the means around their 10% and 90% points. Its count includes its share of the bonds, so a formally empty shell has one too.", "Energies are from the Fermi level, and states are counted down to −12 eV, or −17 for Ti 3d, Ge 4s and Ge 4p. A shell may have gaps between its marks, so its centre is a mean and needn't be a level. Weight in a distant band can pull a mark far out, and the centre too.", "Densities of states are of both spins, and are converged to about 5%, except beside narrow peaks and in dips. Those at the Fermi level are averaged over about 0.1 eV, so beside a steep edge they take in its tail.", "The rest of the states lies in shells that aren't named, such as most elements' outer s, or in no orbital, as between the atoms. Most metals' empty p shells aren't projected on, so their neighbours' counts and shares take in part of that weight.", "The empty d shell of Ca is projected on for the shares, and not for the counts.", "The d shell of Ca is wide enough to take in part of the neighbours' states, so its weight at the Fermi level can be too high.", "These states are calculated without spin–orbit coupling, which would split Pt 5d."], "structure": {"cell": {"a": 4.09, "c": 11.068}, "sites": [["Ca", "2g", 0, 0.5, 0.2591], ["Ti", "1a", 0, 0, 0], ["Pt", "1c", 0.5, 0.5, 0.5], ["Pt", "1d", 0, 0, 0.5], ["Pt", "2g", 0, 0.5, 0.859], ["Ge", "1b", 0.5, 0.5, 0], ["Ge", "2g", 0, 0.5, 0.6374]], "relaxed_in": "r²SCAN", "starting_structure": "a calculated one from the Alexandria database"}, "values": {"filled_shells": {"Ti 3d": {"electrons_per_atom": 2.9, "centre_eV": -2.27, "lower_mark_eV": -5.1, "upper_mark_eV": -0.2}, "Pt 5d": {"electrons_per_atom": 9.0, "centre_eV": -4.07, "lower_mark_eV": -5.8, "upper_mark_eV": -2.3}, "Ge 4s": {"electrons_per_atom": 1.5, "centre_eV": -9.36, "lower_mark_eV": -10.9, "upper_mark_eV": -2.8}, "Ge 4p": {"electrons_per_atom": 3.2, "centre_eV": -3.81, "lower_mark_eV": -6.4, "upper_mark_eV": -0.6}}, "states_at_the_fermi_level_per_eV_per_atom": 0.52, "mean_states_per_eV_per_atom_in_ranges_from_the_fermi_level": {"−1.5 to 0 eV": 0.46, "−0.3 to 0 eV": 0.54, "0 to 0.3 eV": 0.61, "0 to 1.5 eV": 0.55}, "shares_at_the_fermi_level_percent": {"Pt 5d": 25, "Ti 3d": 25, "Ge 4p": 24, "Ca 3d": 11, "Ge 4s": 2, "the rest": 13}, "states_at_the_fermi_level_per_eV_per_atom_of_its_element": {"Ca 3d": 0.29, "Ti 3d": 1.28, "Pt 5d": 0.32, "Ge 4s": 0.037, "Ge 4p": 0.42}}, "ground_state": {"method": "r²SCAN", "program": "our DFT code", "energy_above_hull_meV_per_atom": 53, "magnetic_order": "none"}, "notes_on_the_results": {"notes": ["Within 1.5 eV of the Fermi level the density of states, per eV and atom and averaged over about 0.1 eV, is highest (0.98) at +1.45 eV. Within 1.5 eV of the Fermi level it is lowest (0.30) at +0.95 eV."]}, "run_times": {"this_property": ["Our DFT code, r²SCAN single point with density of states, 2 runs (10 atoms, 324 k-points, 1,536-point k-mesh for the density of states): 21 to 37 s each on 16 vCPUs (AMD EPYC).", "Of these, the runs added for the analysis of the shells (methods run: r²SCAN) used 9.9 vCPU-minutes.", "Of these, the runs added for the analysis of the Fermi level (methods run: r²SCAN) used 5.6 vCPU-minutes.", "A calculation may also rest on runs that weren't added for it."]}}